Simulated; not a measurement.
{"reaction": "GeMe3Cl → GeMe2Cl + Me", "what": "Loss of Me from chlorotrimethylgermane as a radical, in the gas", "ligands": {"Me": "methyl"}, "about": "Each species is calculated as one uncharged molecule in vacuum, in its lowest form found, whatever its form in a real solid, liquid or vapour. Molecules are chosen to fill series, and some have never been made.", "series": ["Loss of Me from MMe3Cl as a radical, in the gas", "Loss of X from GeClX3 as a radical, in the gas", "Loss of Me from GeMe3Z as a radical, in the gas", "Loss of Me from GeMeₙCl₄₋ₙ as a radical, in the gas"], "method": {"program": "The DFT code, in Gaussian basis sets, with all electrons and scalar relativity (X2C).", "structures": "Shapes, conformers and spins were searched with the learned potential OrbMol-v2. The lowest few of each spin were then relaxed in PBE0-D3(BJ), which also gave the harmonic vibrations. That used x2c-TZVPPall on C and H, and the energies' basis on other atoms.", "energies": "Single points on those structures, each with a search for lower electronic states, in x2c-TZVPPall (quadruple zeta from K on) with added diffuse functions, and with no counterpoise correction. Open shells are unrestricted, and so is a singlet where that lowers it. Each species has the spin that is lowest in ωB97M-V, which is the main method. ωB97M(2) is a double hybrid.", "CCSD(T)": "On restricted Hartree–Fock orbitals, in x2c-TZVPPall, plus MP2's change on going to x2c-QZVPPall with added diffuse functions. Hf to Hg instead have cc-pwCVTZ-PP and cc-pwCVQZ-PP, with core potentials. The valence is correlated, with any shells just under it, and the rest is frozen. It isn't extrapolated to a complete basis.", "thermal_terms": "An ideal gas at 1 bar, of rigid rotors with PBE0-D3(BJ)'s unscaled harmonic vibrations. The entropy of modes under about 100 cm⁻¹ is damped by Grimme's formula. Only one conformer counts, so entropies and free energies of floppy molecules are rough. All the methods share these terms, and the spin–orbit shift.", "charges_and_bond_orders": "Intrinsic charges and spin populations come from the DFT code's own form of intrinsic atomic orbitals, and bond orders are Wiberg–Mayer indices in similar orbitals.", "spin_orbit_coupling": "Only degenerate radicals' first-order lowering is counted, from their PBE0 orbitals, or for a free atom from the DFT code's built-in PBE atom."}, "check_against_measurements": "On 36 measured main-group bond enthalpies (nearly all to H, halogens or alkyls, and none of them to Ga or In), ωB97M-V is off by a mean of 10 kJ/mol (3.1%), and passes the marks that were set beforehand. Its changes between like molecules are 18% off, and 40 of the 40 clear ones have the right sign. The other methods' mean errors are PBE0-D3(BJ) 4.7% on 39, r²SCAN-D4 5.4% on 39, ωB97M(2) 3.3%, CCSD(T) 3.3% on 38. Cases that the two ωB97M functionals were probably fitted to don't count for those.", "check_of_the_search": "Of 139 random reactions that were searched again, with 2.5 times the effort and other random starts, 0 of 263 species and 2 of 32 saddles came out over 4 kJ/mol lower. The largest fall in a barrier was 41 kJ/mol (13%). The reaction enthalpies moved by a mean of 0.1 kJ/mol (0.04%). That leaves out 1 whose repeat hadn't ended.", "products_less_reactants": {"enthalpy_at_298_K_kJ_per_mol": {"ωB97M-V": 334.9, "PBE0-D3(BJ)": 326.6, "r²SCAN-D4": 308.8, "ωB97M(2)": 343.2, "CCSD(T)": 339.4}, "agreement": "The 5 values agree on its sign. They span 34 kJ/mol, or 10% of ωB97M-V's.", "its_parts_kJ_per_mol": {"ωB97M-V electronic energy": 350.5, "spin–orbit shift": 0.0, "PBE0-D3(BJ) zero-point energy": -20.5, "heating to 298 K": 4.9}, "PBE0-D3(BJ)_entropy_at_298_K_J_per_mol_K": 171, "ωB97M-V_Gibbs_energy_at_1_bar_kJ_per_mol": {"298 K": 284, "500 K": 249, "700 K": 214}, "D3(BJ)_dispersion's_part_of_PBE0's_value_kJ_per_mol": 7.7}, "the_broken_bond_in_PBE0-D3(BJ)": {"ligand": "Me", "distances_Å": {"Ge–C": 1.938}, "bond_order": 0.91, "relaxed_force_constant_N_per_m": 266, "ligand's_intrinsic_charge_e": -0.23, "ligand's_Bader_charge_e": -0.36, "electronic_energy_to_part_the_unrelaxed_fragments_kJ_per_mol": 374, "their_relaxation_afterwards_kJ_per_mol": {"the rest": -1, "the ligand": -31}}, "ceilings_on_the_rate": {"method": "A rough ceiling, as no path was searched: the equilibrium constant, times the rate at which the two products would rejoin if every collision of hard spheres 5 Å across did so, and at most kT/h. A barrier to rejoining, a change of spin or the need to line up makes the real rate lower, perhaps by powers of ten. It's the forward rate alone, in the high-pressure limit, so a small molecule at a reactor's pressure can be far slower, and a surface far faster. The rates aren't checked against measurements, and an error of 10 kJ/mol changes one 8-fold at 300 °C. The methods share their entropies, whose error can be tenfold too, and isn't in the spread.", "200 °C": {"log10_of_the_rate_per_s": {"ωB97M-V": -18.0, "PBE0-D3(BJ)": -17.1, "r²SCAN-D4": -15.1, "ωB97M(2)": -18.9, "CCSD(T)": -18.5}, "spread_across_methods_in_powers_of_ten": 3.8, "in_ωB97M-V": {"set_by": "the products' parting", "ΔH_kJ_per_mol": 335, "log10_of_the_prefactor_of_exp(−ΔH/RT)_per_s": 19.0}}, "300 °C": {"log10_of_the_rate_per_s": {"ωB97M-V": -11.6, "PBE0-D3(BJ)": -10.8, "r²SCAN-D4": -9.2, "ωB97M(2)": -12.3, "CCSD(T)": -12.0}, "spread_across_methods_in_powers_of_ten": 3.1, "in_ωB97M-V": {"set_by": "the products' parting", "ΔH_kJ_per_mol": 335, "log10_of_the_prefactor_of_exp(−ΔH/RT)_per_s": 18.9}}, "400 °C": {"log10_of_the_rate_per_s": {"ωB97M-V": -7.1, "PBE0-D3(BJ)": -6.4, "r²SCAN-D4": -5.0, "ωB97M(2)": -7.7, "CCSD(T)": -7.4}, "spread_across_methods_in_powers_of_ten": 2.7, "in_ωB97M-V": {"set_by": "the products' parting", "ΔH_kJ_per_mol": 334, "log10_of_the_prefactor_of_exp(−ΔH/RT)_per_s": 18.9}}}, "species": [{"species": "GeMe3Cl", "name": "chlorotrimethylgermane", "formula": "C3H9ClGe", "spin": "singlet", "starts_relaxed": {"by the learned potential": 16, "by DFT, until clearly higher": 1}, "in_PBE0-D3(BJ)": {"bonds_to_the_centre": [{"ligand": "Me", "count": 3, "distances_Å": {"Ge–C": 1.938}, "bond_order": 0.91, "relaxed_force_constant_N_per_m": 266, "ligand's_intrinsic_charge_e": -0.23}, {"ligand": "Cl", "count": 1, "distances_Å": {"Ge–Cl": 2.183}, "bond_order": 0.82, "relaxed_force_constant_N_per_m": 215, "ligand's_intrinsic_charge_e": -0.38}], "angles_degrees": {"C–Ge–C": [113], "C–Ge–Cl": [106]}, "centre's_charge_e": {"intrinsic": 1.07, "Bader": 1.69}, "dipole_moment_D": 2.94, "highest_filled_level_eV": -8.1, "orbital_gap_eV": 7.72, "zero_point_energy_kJ_per_mol": 292.4, "entropy_at_298_K_J_per_mol_K": 381, "strongest_harmonic_infrared_bands_[cm⁻¹,km/mol]": [[389, 55], [623, 48], [766, 23], [850, 146], [1262, 34]], "atoms_Å": "Ge 0.000 0.000 0.000; C -1.056 -1.542 0.514; H -1.412 -2.063 -0.377; H -1.914 -1.226 1.106; H -0.451 -2.226 1.107; C -1.037 1.346 -0.932; H -1.892 1.644 -0.326; H -0.420 2.223 -1.127; H -1.396 0.946 -1.882; C 1.625 -0.481 -0.940; H 2.224 0.410 -1.128; H 1.381 -0.951 -1.894; H 2.209 -1.178 -0.341; Cl 0.644 0.932 1.866"}}, {"species": "GeMe2Cl", "name": "chlorodimethylgermanium", "formula": "C2H6ClGe", "spin": "doublet", "⟨S²⟩_in_ωB97M-V": 0.752, "starts_relaxed": {"by the learned potential": 16, "by DFT, until clearly higher": 1}, "in_PBE0-D3(BJ)": {"bonds_to_the_centre": [{"ligand": "Me", "count": 2, "distances_Å": {"Ge–C": 1.956}, "bond_order": 0.94, "relaxed_force_constant_N_per_m": 235, "ligand's_intrinsic_charge_e": -0.2}, {"ligand": "Cl", "count": 1, "distances_Å": {"Ge–Cl": 2.181}, "bond_order": 0.91, "relaxed_force_constant_N_per_m": 214, "ligand's_intrinsic_charge_e": -0.35}], "angles_degrees": {"C–Ge–C": [113], "C–Ge–Cl": [106]}, "centre's_charge_e": {"intrinsic": 0.75, "Bader": 1.23}, "centre's_intrinsic_spin_population": 0.76, "dipole_moment_D": 2.77, "highest_filled_level_eV": -5.99, "orbital_gap_eV": 3.22, "zero_point_energy_kJ_per_mol": 193.7, "entropy_at_298_K_J_per_mol_K": 357, "strongest_harmonic_infrared_bands_[cm⁻¹,km/mol]": [[388, 57], [557, 14], [596, 26], [797, 23], [849, 36]], "atoms_Å": "Ge 0.000 0.000 0.000; C 0.931 0.114 -1.717; H 0.242 -0.133 -2.525; H 1.295 1.135 -1.843; H 1.774 -0.575 -1.731; C -1.432 1.322 0.170; H -1.008 2.314 0.006; H -1.867 1.275 1.167; H -2.203 1.125 -0.575; Cl 1.478 0.526 1.516"}}, {"species": "Me", "name": "methyl radical", "formula": "CH3", "smiles": "[CH3]", "spin": "doublet", "⟨S²⟩_in_ωB97M-V": 0.753}], "run_times": ["search over shapes, conformers and spins, with the learned potential OrbMol-v2, 3 runs (4 to 14 atoms): 14 to 35 s each on 4 vCPUs (AMD EPYC).", "PBE0-D3(BJ) relaxations and vibrations, in the DFT code, 3 runs (4 to 14 atoms): 14 to 146 s each on 4 vCPUs (AMD EPYC, Intel Xeon).", "single points in four functionals, with PBE0's charges and bond orders, in the DFT code, 3 runs (4 to 14 atoms): 15 to 104 s each on 4 vCPUs (AMD EPYC).", "CCSD(T) in a triple-zeta basis, and MP2 in a quadruple-zeta one, in the DFT code (14 atoms): 69 s on 16 vCPUs (AMD EPYC).", "CCSD(T) in a triple-zeta basis, and MP2 in a quadruple-zeta one, in the DFT code (10 atoms): 142 s on 8 vCPUs (AMD EPYC).", "CCSD(T) in a triple-zeta basis, and MP2 in a quadruple-zeta one, in the DFT code (4 atoms): 4 s on 4 vCPUs (AMD EPYC).", "PBE0-D3(BJ) single points of the two unrelaxed fragments, in the DFT code (10 atoms): 6 s on 4 vCPUs (AMD EPYC)."]}